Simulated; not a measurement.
{"formula": "LiPbMnO4", "space_group": "Imma", "property": "relaxed structure and formation energy", "method": {"name": "r²SCAN+U (U = 1.7 eV on Mn)", "program": "dft", "known_error": "On oxides and halides with a U in our tests, it missed measured formation enthalpies by 0.03 eV per atom and volumes by 1% on average. Its competing phases and elements may have used any of our builds. Put on one zero, their energies agreed within 0.13 meV per atom in nine of ten, but about one magnetic run in fifty ended in another state."}, "notes": ["A learned potential took the relaxation's first steps, and DFT finished it. No distortion of lower symmetry was looked for, except any that an order of spins or orbitals brings, so the crystal may be unstable against one.", "The values with spin–orbit coupling rest on a further run, with no atom moved and the spins started along c. All the others leave it out. In our tests on four compounds of Pb, formation energies lay 0.12 eV per atom below measured enthalpies on average without the coupling, and 0.03 below with it.", "The hull is built from a list of measured and predicted phases of these elements, in the same method. Most of those were relaxed by a learned potential and then loosely by DFT, which in a few left the potential's cell as it was.", "The energies of the metals with a U, and of O₂, F₂ and Cl₂, each have a shift that is fitted to measured formation enthalpies.", "A label such as O1 counts that element's sites, in the structure's order.", "The formation energy is relative to bcc Li, fcc Pb, Mn's fitted energy and O₂'s fitted energy.", "Our list of phases has no other structure of this formula, so none was compared.", "In our tests on oxides, the gap in r²SCAN with a U missed measured ones by 0.5 eV on average, and was about as often too wide as too narrow.", "r²SCAN+U can choose the wrong magnetic order, or give one to a crystal that really has none."], "caution": "Some of these results are doubtful; see the notes after them.", "structure": {"cell": {"a": 5.827, "b": 6.434, "c": 9.296}, "sites": [["Li", "4e", 0, 0.25, 0.6304], ["Pb", "4a", 0, 0, 0], ["Mn", "4c", 0.25, 0.25, 0.25], ["O", "8h", 0, 0.0469, 0.2396], ["O", "8i", 0.2454, 0.25, 0.0026]], "relaxed_in": "r²SCAN+U (U = 1.7 eV on Mn)", "before_relaxation": {"source": "a calculated one from the Alexandria database", "space_group": "Imma", "cell": {"a": 5.946, "b": 6.501, "c": 9.423}, "sites": [["Li", "4e", 0, 0.25, 0.6314], ["Pb", "4a", 0, 0, 0], ["Mn", "4c", 0.25, 0.25, 0.25], ["O", "8h", 0, 0.0454, 0.2398], ["O", "8i", 0.2452, 0.25, 0.0035]]}}, "values": {"formation_energy_eV_per_atom": -1.652, "energy_above_hull_meV_per_atom": 125, "band_gap_eV": 0.9, "gap_is_direct": false, "least_direct_gap_eV": 0.99, "density_g_per_cm3": 6.35, "volume_Å3_per_atom": 12.45, "magnetic_order": "antiferromagnetic", "kind_of_order_is_decided_in_this_method": true, "net_moment_μB_per_formula_unit": 0.0, "formation_energy_with_spin_orbit_eV_per_atom": -1.617, "band_gap_with_spin_orbit_eV": 0.92, "dimensions_of_bonding": 3, "is_polar": false, "nearest_neighbours_Å": {"Li–O": 1.93, "Mn–O": 1.96, "Pb–O": 2.15}, "neighbours": {"Li": "4 O (2 at 1.93 and 2 at 2.26 Å, the nearest two 100° apart) [LiO₄ tetrahedron, uneven bonds, angles 100 to 115°]", "Pb": "6 O (4 at 2.15 and 2 at 2.25 Å) [PbO₆ octahedron, angles 83 to 97°]", "Mn": "6 O (4 at 1.96 and 2 at 2.30 Å) [MnO₆ octahedron, uneven bonds, angles 84 to 96°]", "O1": "2 Mn at 1.96 Å (96° apart), 1 Pb at 2.25 Å and 1 Li at 2.26 Å", "O2": "1 Li at 1.93 Å, 2 Pb at 2.15 Å and 1 Mn at 2.30 Å"}, "shortest_distances_of_other_pairs_Å": {"Mn–Mn": 2.91, "Pb–Mn": 3.18, "Pb–Pb": 3.22, "Li–Pb": 3.54, "Li–Li": 3.67, "Li–Mn": 3.7}, "lowest_mixture_of_other_formulas": [{"formula": "Li2MnO3", "space_group": "C2/m", "share_of_atoms": 0.429, "formation_energy_eV_per_atom": -2.198, "structure_is_from": "the Materials Project"}, {"formula": "PbMnO3", "space_group": "R-3", "share_of_atoms": 0.357, "formation_energy_eV_per_atom": -1.699, "structure_is_from": "Alexandria"}, {"formula": "PbO2", "space_group": "P4_2/mnm", "share_of_atoms": 0.214, "formation_energy_eV_per_atom": -1.063, "structure_is_from": "the Materials Project"}], "energy_above_that_mixture_meV_per_atom": 125}, "notes_on_the_results": {"notes": ["Through its 4 O, Li shares corners with 6 Pb and 6 Mn. Through its 6 O, Pb shares edges with 2 Pb and 4 Mn, and corners with 6 Li. Through its 6 O, Mn shares edges with 4 Pb and 2 Mn, and corners with 6 Li.", "Occupations of the d shells' natural orbitals, out of 1 for each spin, with U = 1.7 eV on Mn: Mn, majority 1.00, 0.99 × 2, 0.98, 0.47 and minority 0.25, 0.14, 0.09, 0.06, 0.05.", "The electrons with a U may settle in several states, and this is the lowest that a search found in this cell.", "The band gap is indirect, from the zone-boundary point k = (0.5, 0, 0.5) to Γ. The least direct gap lies at Γ. Here k is in the reciprocal axes of the conventional cell."]}, "run_times": {"relaxation_and_ground_state": ["The learned potential PET-OMat, first guess at the structure, which DFT may not use (14 atoms): 13 s on 4 vCPUs (AMD EPYC).", "r²SCAN+U single point, 6 runs (14 atoms, spin-polarised): from 13 s (48 k-points) to 26 s (128 k-points, light settings) on 4 vCPUs (Intel Xeon), summing to 1.8 min.", "r²SCAN+U single point, 11 runs (spin-polarised): from 7 s (14 atoms, 5×5×5 k-mesh, light settings) to 34 s (56 atoms, 32 k-points, light settings) on 16 vCPUs (Intel Xeon), summing to 3.1 min.", "r²SCAN+U search for the lowest filling of the orbitals, 2 runs (14 atoms, 16 k-points, spin-polarised, light settings): 14 to 26 s each on 4 vCPUs (Intel Xeon).", "r²SCAN+U relaxation, 2 runs (14 atoms, spin-polarised): 19 s (5×5×5 k-mesh, 7 steps) and 25 s (240 k-points, 6 steps) on 16 vCPUs (Intel Xeon).", "r²SCAN+U single point with band energies, 2 runs (14 atoms, 240 k-points, spin-polarised): 14 s (bands at 37 k-points) and 22 s (bands at 239 k-points) on 16 vCPUs (Intel Xeon).", "r²SCAN+U single point with band energies (14 atoms, 72 k-points, bands at 15 k-points, spin-polarised): 30 s on 4 vCPUs (Intel Xeon).", "r²SCAN+U+SOC single point with band energies (14 atoms, 72 k-points, bands at 15 k-points): 15 s on 16 vCPUs (Intel Xeon).", "Together these used 88 vCPU-minutes."]}}